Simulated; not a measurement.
{"formula": "Rb2NaLiTe2", "space_group": "Ibam", "property": "electric field gradients and quadrupole couplings", "method": {"name": "r²SCAN+rVV10", "program": "dft", "known_error": "In our tests on 74 crystals, 83 quadrupole couplings of various elements lay typically 10% from the measured ones, and within 25% four times in five, though small ones can be far off."}, "notes": ["The gradients are for atoms at rest. Vzz is the tensor's principal value of largest size. A coupling is the size of eQVzz/h, for the isotope's tabulated quadrupole moment Q (Stone, IAEA, INDC(NDS)-0833, 2021).", "Spin–orbit coupling is left out, which can move the gradients at and beside Te. In our tests it moved some heavy elements' by next to nothing, and Bi's in Bi₂Se₃ by over half.", "The remaining notes are on the crystal's structure and ground state.", "The gap in r²SCAN+rVV10 is typically 20 to 30% too narrow, by our tests.", "With spin–orbit coupling a gap in r²SCAN+rVV10 is usually too narrow, so it needn't be nearer the real one than the gap without."], "caution": "Some of these results are doubtful; see the notes after them.", "structure": {"cell": {"a": 7.17, "b": 16.059, "c": 7.134}, "sites": [["Rb", "8j", 0.2463, 0.1697, 0], ["Na", "4a", 0, 0, 0.25], ["Li", "4b", 0.5, 0, 0.25], ["Te", "8j", 0.2314, 0.3997, 0]], "relaxed_in": "r²SCAN+rVV10", "starting_structure": "a calculated one from the Alexandria database"}, "values": {"sites": {"Rb": {"Vzz_1e21_V_per_m2": 1.51, "asymmetry": 0.33, "isotope": "87Rb", "quadrupole_coupling_size_MHz": 4.87, "highest_NQR_line_MHz": 2.48}, "Na": {"Vzz_1e21_V_per_m2": 0.45, "asymmetry": 0.69, "Vzz_axis": "along b", "isotope": "23Na", "quadrupole_coupling_size_MHz": 1.13, "highest_NQR_line_MHz": 0.61}, "Li": {"Vzz_1e21_V_per_m2": -0.025, "asymmetry": 0.83, "isotope": "7Li", "quadrupole_coupling_size_MHz": 0.024, "highest_NQR_line_MHz": 0.013}, "Te": {"Vzz_1e21_V_per_m2": 2.6, "asymmetry": 0.29}}}, "ground_state": {"method": "r²SCAN+rVV10", "program": "dft", "energy_above_hull_meV_per_atom": 8, "magnetic_order": "none"}, "notes_on_the_results": {"notes": ["Where the asymmetry is near 1, Vzz's sign and axis say little."]}, "run_times": {"this_property": ["r²SCAN+rVV10 single point with electric field gradients (12 atoms, 120 k-points): 14 s on 4 vCPUs (AMD EPYC)."]}}